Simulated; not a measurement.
{"formula": "LuOF", "space_group": "P2_1/c", "property": "refractive index and optical absorption", "method": {"name": "r²SCAN by independent particles, moved to HSE06's gap, without excitons, local fields, phonons or spin–orbit coupling", "program": "dft", "known_error": "In our tests on 54 crystals with direct gaps over 1.2 eV, it missed the refractive index measured below the gap by 3% on average, while Abbe numbers were about a quarter too high, and absorption near the edge was often only half the measured."}, "notes": ["r²SCAN puts lutetium's filled 4f level too high, so it may form the valence top here or mix into it, where a real crystal's doesn't.", "The onsets share the error of HSE06's gap. In our tests on 19 crystals other than halides to which it gave over 6 eV, HSE06 missed the measured gap, mostly an edge of absorption, by 0.65 eV on average, and was usually too narrow.", "The remaining notes are on the crystal's structure and ground state.", "The gap in r²SCAN is typically 20 to 30% too narrow, by our tests."], "values": {"refractive_index_at_long_wavelengths": 1.77, "electronic_permittivity": 3.12, "refractive_index_at_589_nm": 1.78, "refractive_index_at_589_nm_by_polarisation": {"perpendicular to the bc plane": 1.74, "along c": 1.8, "along b": 1.81}, "birefringence_at_long_wavelengths": 0.063, "birefringence_at_589_nm": 0.067, "abbe_number": 64, "onset_of_direct_absorption_at_1_per_μm_eV": 6.61, "onset_above_band_gap_eV": 0.17, "onset_of_direct_absorption_at_10_per_μm_eV": 7.58, "direct_absorption_at_589_nm_per_μm": 0, "efficiency_of_an_ideal_solar_cell_0.5_μm_thick_by_direct_absorption_percent": 0.0}, "structure": {"cell": {"a": 5.471, "b": 5.394, "c": 5.489, "beta": 99.86}, "sites": [["Lu", "4e", 0.1935, 0.0261, 0.2867], ["O", "4e", 0.0395, 0.7471, 0.5105], ["F", "4e", 0.4444, 0.1786, 0.6513]], "relaxed_in": "r²SCAN", "starting_structure": "a calculated one from the Materials Project"}, "ground_state": {"method": "r²SCAN", "program": "dft", "energy_above_hull_meV_per_atom": 0, "magnetic_order": "none"}, "notes_on_the_results": {"notes": ["Every transition is moved up by 1.26 eV, which makes the least direct gap 6.55 eV, as in HSE06. The band gap in HSE06 is 6.44 eV, and without phonons nothing is absorbed between the two.", "The transition across r²SCAN's least direct gap, at Γ, is allowed: its Kane energy 2|p|²/m is 1.76 eV, as a mean over polarisations.", "Some polarisation reaches 1 per μm at 6.56 eV, and at 7.56 eV all of them do, a spread of 1.00 eV. The first polarisation lies along b and the last perpendicular to the bc plane, 90° apart.", "Up to 14 eV, the mean ε₂, smoothed by 0.1 eV, has peaks of 4.9 at 11.5 eV and 4.8 at 12.3 eV."]}, "run_times": {"this_property": ["HSE06 single point with band energies (12 atoms, 36 k-points, bands at 6 k-points): 18 s on 16 vCPUs (AMD EPYC).", "r²SCAN single point with independent-particle optics (12 atoms, 96 k-points, 48-point k-mesh for the optics, 132 bands, k·p interpolation between the k-points): 2.3 min on 4 vCPUs (Intel Xeon).", "r²SCAN single point with independent-particle optics (12 atoms, 96 k-points, 1 k-point for the optics, 43 empty bands): 48 s on 4 vCPUs (Intel Xeon).", "Together these used 17 vCPU-minutes."]}}